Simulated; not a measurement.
{"formula": "Ba2Pd6SnSb", "space_group": "C2/m", "property": "relaxed structure and formation energy", "method": {"name": "r²SCAN", "program": "dft", "known_error": "On alloys and other crystals with few anions or none in our tests, it missed measured formation enthalpies by 0.05 eV per atom and volumes by 1.5% on average. Its competing phases and elements may have used any of our builds. Put on one zero, their energies agreed within 0.13 meV per atom in nine of ten, but about one magnetic run in fifty ended in another state."}, "notes": ["A learned potential took the relaxation's first steps, and DFT finished it. No distortion of lower symmetry was looked for, except any that an order of spins or orbitals brings, so the crystal may be unstable against one.", "The values with spin–orbit coupling rest on a further run, with no atom moved. All the others leave it out.", "The hull is built from a list of measured and predicted phases of these elements, in the same method. Most of those were relaxed by a learned potential and then loosely by DFT, which in a few left the potential's cell as it was.", "In our tests the cohesive energies of 22 transition metals missed by 0.4 eV per atom on average, and a compound carries its elements' errors in proportion.", "The states at the Fermi level are averaged over about 0.1 eV.", "A label such as Pd1 counts that element's sites, in the structure's order.", "Our list of phases has no other structure of this formula, so none was compared.", "r²SCAN puts grey tin, the reference for Sn, about 0.1 eV per atom too far below white tin, the metal (against the real difference in Mehl et al., arXiv:2010.07168). So a metal's formation energy can be about 0.1 eV too high for each Sn atom, as our fit to measured intermetallics also finds, with a wide scatter. That changes its energy above the hull only where elemental Sn is a competing phase."], "structure": {"cell": {"a": 12.924, "b": 5.769, "c": 8.765, "beta": 132.64}, "sites": [["Ba", "4i", 0.2496, 0, 0.7912], ["Pd", "4i", 0.2488, 0, 0.388], ["Pd", "8j", 0.0261, 0.2473, 0.2772], ["Sn", "2a", 0, 0, 0], ["Sb", "2d", 0, 0.5, 0.5]], "relaxed_in": "r²SCAN", "before_relaxation": {"source": "a calculated one from the Alexandria database", "space_group": "C2/m", "cell": {"a": 12.992, "b": 5.841, "c": 8.82, "beta": 132.4}, "sites": [["Ba", "4i", 0.2501, 0, 0.79], ["Pd", "4i", 0.249, 0, 0.3885], ["Pd", "8j", 0.0251, 0.2473, 0.277], ["Sn", "2a", 0, 0, 0], ["Sb", "2d", 0, 0.5, 0.5]]}}, "values": {"formation_energy_eV_per_atom": -0.665, "energy_above_hull_meV_per_atom": 39, "cohesive_energy_eV_per_atom": 4.11, "band_gap_eV": 0.0, "states_at_fermi_level_per_eV_per_atom": 0.42, "unenhanced_sommerfeld_coefficient_mJ_per_K2_per_mol_of_atoms": 0.99, "density_g_per_cm3": 7.97, "volume_Å3_per_atom": 24.04, "magnetic_order": "none", "formation_energy_with_spin_orbit_eV_per_atom": -0.66, "band_gap_with_spin_orbit_eV": 0.0, "states_at_fermi_level_with_spin_orbit_per_eV_per_atom": 0.42, "dimensions_of_bonding": 3, "is_polar": false, "nearest_neighbours_Å": {"Pd–Sb": 2.63, "Pd–Sn": 2.64, "Ba–Pd": 3.29}, "neighbours": {"Ba": "11 Pd at 3.29 to 3.64 Å, 2 Sb at 3.75 Å and 2 Sn at 3.76 Å", "Pd1": "1 Sn at 2.66 Å, 1 Sb at 2.68 Å, 4 Pd (2 at 2.73 and 2 at 2.76 Å) and 3 Ba (2 at 3.29 and 1 at 3.53 Å) [2 more Pd at 3.48 Å]", "Pd2": "1 Sb at 2.63 Å, 1 Sn at 2.64 Å, 4 Pd at 2.73 to 2.92 Å and 4 Ba at 3.49 to 3.64 Å", "Sn": "6 Pd (4 at 2.64 and 2 at 2.66 Å) and 4 Ba at 3.76 Å", "Sb": "6 Pd (4 at 2.63 and 2 at 2.68 Å) and 4 Ba at 3.75 Å"}, "lowest_mixture_of_other_formulas": [{"formula": "Pd3Sn", "space_group": "Pm-3m", "share_of_atoms": 0.4, "formation_energy_eV_per_atom": -0.5, "structure_is_from": "the Materials Project"}, {"formula": "BaPd2", "space_group": "Fd-3m", "share_of_atoms": 0.3, "formation_energy_eV_per_atom": -0.648, "structure_is_from": "the Materials Project"}, {"formula": "BaPdSb", "space_group": "P-6m2", "share_of_atoms": 0.3, "formation_energy_eV_per_atom": -1.031, "structure_is_by_analogy": true}], "energy_above_that_mixture_meV_per_atom": 39}, "notes_on_the_results": {"notes": ["The formation energy is relative to bcc Ba, fcc Pd (ferromagnetic in r²SCAN, unlike the real metal; the moments lower that metal by about 10 meV per Pd atom), grey Sn and rhombohedral Sb.", "No lower state came from starting with parallel spins."]}, "run_times": {"relaxation_and_ground_state": ["The learned potential PET-MAD, first guess at the structure, which DFT may not use (10 atoms): 14 s on 4 vCPUs (Intel Xeon).", "r²SCAN single point, 2 runs (10 atoms): 19 s (144 k-points, light settings) and 23 s (45 k-points, spin-polarised) on 4 vCPUs (Intel Xeon).", "r²SCAN single point, 3 runs (10 atoms): from 7 s (144 k-points, spin-polarised, light settings) to 13 s (360 k-points) on 16 vCPUs (AMD EPYC), summing to 29 s.", "r²SCAN relaxation (10 atoms, 180 k-points, 5 steps): 20 s on 16 vCPUs (AMD EPYC).", "r²SCAN single point with band energies (10 atoms, 180 k-points, bands at 254 k-points): 28 s on 16 vCPUs (AMD EPYC).", "r²SCAN single point with density of states (10 atoms, 75 k-points, 600-point k-mesh for the density of states): 23 s on 16 vCPUs (Intel Xeon).", "r²SCAN+SOC single point with density of states (10 atoms, 75 k-points, 600-point k-mesh for the density of states): 46 s on 16 vCPUs (AMD EPYC).", "Together these used 43 vCPU-minutes."]}}